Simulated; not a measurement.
{"material": "amorphous SiO₂/largely crystalline HfO₂ with an oxide layer of 75% Ba and 25% Sr", "family": "dipole layers between amorphous silica and largely crystalline hafnia", "design": {"dopant": "Sr", "codopant": "Ba", "share": 75}, "added_cations_1e14_per_cm2": {"Ba": 5.44, "Sr": 1.81}, "method": "Learned potentials made this structure. NEP89 quenched the two films, and PET-MAD relaxed them, and then, with every mass set to 25 u, melted the middle of the stack at 5000 K, held it at 3200 K for 4.5 ps, cooled it to 1400 K in 9 ps and then to 100 K, and relaxed it. r²SCAN at 500 eV (PAW, Γ point, dipole correction) then relaxed it for up to 12 steps, towards 0.12 eV/Å. Atoms tagged 0 stayed where the potentials put them, and those tagged 2 moved as one body. The undoped stacks' and crystalline oxides' values were calculated beforehand in the DFT code, with the same PAW files. A threshold shift is the vacuum step of a blank, which is the same stack with a layer of HfO₂, less this stack's.", "check_against_measurements": "This method missed its check: for six elements, differences between mean shifts were 0.32 V off, where 0.25 was allowed and predicting no change gives 0.44. That supports a large change's direction, and not its size. The other quantities are unchecked. No measured shift was compared for Ba. Measured with Sr alone, in other stacks: the most negative of five caps of unknown dose (Kirsch et al., Applied Physics Letters, 2008), whose shifts were 0.25 to 0.6 V in size (Sivasubramani et al., VLSI Symposium 2007).", "limits": "There is no silicon channel, gate metal or fixed charge, and the layer was put at the interface by hand. The potentials have no explicit long-range electrostatics. PET-MAD's energies favour large dipoles more than r²SCAN's do, so it probably exaggerates differences between layers. The slab's free faces can set its gap. The melt's height is fixed by an assumed volume for each oxide, which the added thickness mostly repeats.", "note": "This is one small glass. Its step scatters from glass to glass by 0.6 to 1.2 V, depending on the layer, so only the mean of many is a prediction. A state's shares are as the DFT code divides it among the atoms, and another division would give other shares.", "zero_of_the_shifts": "The blank only adds HfO₂ to HfO₂, which should shift nothing, yet its vacuum step lies 0.26 ± 0.05 V from that of the stack with no layer, for an unknown cause. So the zero of these shifts is unsure by about that much, and those from the blank were mostly more negative than the measured ones.", "threshold_shift_of_all_cells_V": {"mean": -1.369, "standard_error": 0.078, "cells": 128, "mean_from_the_stack_with_no_layer": -1.104}, "r2SCAN": {"vacuum_step_hafnia_less_silica_eV": 0.267, "slab_gap_eV": 3.532, "highest_filled_state_shares": {"O": 0.92, "Si": 0.0, "Hf": 0.02, "Sr": 0.01, "Ba": 0.04}, "lowest_empty_state_shares": {"O": 0.67, "Si": 0.19, "Hf": 0.0, "Sr": 0.05, "Ba": 0.08}, "threshold_shift_V": -1.927, "largest_force_left_eV_per_angstrom": 0.099, "dopants": {"Ba": {"effective_coordination_number": 5.63, "oxygen_bond_angstrom": 2.688, "share_of_its_oxygens_on_Si": 0.52, "share_of_its_oxygens_on_Hf": 0.55}, "Sr": {"effective_coordination_number": 4.77, "oxygen_bond_angstrom": 2.5, "share_of_its_oxygens_on_Si": 0.55, "share_of_its_oxygens_on_Hf": 0.55}}, "Si_O_Si_bridges": 44, "oxygens_on_one_Si": 8, "O_O_bonds": 0}, "structure_from_the_learned_potentials": {"cell_angstrom": [10.5, 10.5, 29.0], "elements": "O O O O O O Si O O O O Si O Si O O O O O O Si Si O O O Si O O Si Si O O Si O O O Si Si O O O Si O Si O Si O O O O O Si Si Si O O Si Si O Si O Si O Si O O O Si O O O Si O Hf Hf O O Hf O Hf Hf O O Hf O O Hf O O O O O Hf Hf Hf O O O O O O Hf O Hf O O O Hf O Hf O Hf Hf Hf O O Hf O O O O O O Hf O O O O O O O O Hf O O O Hf Hf O O Hf Hf O O Sr O Ba O O O Ba Ba O Sr Ba O Ba O Ba O", "tags": "0111001010010010101010111001010000101100101101000110011100100100110111011222112211222222211111112221222212221112211111212111122211211221212221111111111111111111", "positions_angstrom": [[5.513, 0.102, 5.383], [9.562, 0.525, 9.472], [2.384, 5.904, 12.608], [6.072, 7.034, 10.334], [1.048, 9.253, 6.146], [4.401, 6.578, 8.271], [4.408, 3.557, 9.565], [0.268, 1.223, 5.342], [5.734, 6.296, 13.089], [9.171, 1.807, 7.328], [7.974, 6.078, 5.214], [6.095, 1.21, 11.163], [6.774, 4.021, 6.192], [9.333, 6.546, 7.955], [8.822, 9.066, 11.002], [2.059, 8.61, 8.46], [0.045, 7.161, 11.946], [5.366, 3.629, 8.273], [9.373, 6.724, 9.597], [2.837, 3.448, 8.833], [5.112, 7.703, 9.238], [8.251, 4.642, 5.992], [4.002, 4.801, 10.622], [8.174, 3.994, 13.67], [10.182, 2.661, 14.836], [6.03, 10.327, 8.397], [4.247, 4.987, 6.229], [6.157, 0.071, 9.978], [10.263, 1.562, 8.48], [2.461, 8.434, 9.997], [8.074, 7.434, 7.401], [4.642, 2.486, 5.974], [9.298, 1.867, 5.708], [9.106, 3.44, 5.27], [1.978, 0.376, 13.29], [2.879, 0.58, 5.882], [9.193, 7.478, 11.07], [0.816, 6.23, 13.068], [4.71, 0.629, 7.856], [7.489, 8.835, 5.287], [5.644, 1.115, 12.67], [4.408, 0.924, 6.266], [0.086, 4.784, 13.198], [1.432, 0.408, 11.81], [7.22, 0.104, 7.343], [2.591, 5.507, 11.035], [5.75, 8.758, 8.16], [9.016, 5.047, 7.381], [2.831, 7.26, 6.326], [1.909, 1.698, 10.836], [1.729, 9.522, 10.944], [1.318, 0.357, 6.262], [1.547, 7.996, 7.052], [1.688, 3.02, 9.919], [2.175, 6.846, 10.259], [1.443, 4.36, 10.812], [7.268, 7.373, 5.967], [4.265, 6.544, 6.649], [6.632, 4.602, 11.259], [5.257, 3.793, 6.661], [1.049, 0.831, 7.799], [6.48, 6.148, 11.677], [5.643, 7.14, 6.007], [7.098, 10.354, 5.731], [5.114, 2.395, 10.474], [4.056, 8.578, 10.125], [0.276, 7.023, 7.335], [9.044, 0.191, 10.955], [9.553, 5.12, 15.609], [0.22, 2.916, 9.21], [8.124, 0.929, 5.07], [9.61, 4.067, 14.359], [0.353, 10.269, 18.065], [0.472, 2.011, 23.5], [0.472, 7.266, 23.498], [5.725, 3.164, 23.921], [1.947, 7.698, 16.744], [5.507, 3.514, 17.384], [9.226, 8.415, 23.923], [9.223, 9.851, 22.394], [0.617, 1.194, 19.598], [9.216, 9.908, 20.307], [2.217, 8.413, 23.924], [7.472, 7.267, 23.503], [7.472, 0.762, 21.913], [3.972, 0.761, 21.911], [2.222, 4.6, 22.401], [5.723, 8.415, 23.93], [9.223, 5.973, 23.871], [5.668, 4.764, 20.348], [3.727, 2.497, 17.799], [2.469, 10.27, 16.294], [5.603, 8.811, 18.517], [2.301, 9.243, 18.074], [7.496, 0.737, 19.825], [8.847, 7.081, 19.373], [7.476, 3.488, 22.106], [3.972, 6.013, 21.916], [0.475, 6.004, 21.918], [7.518, 9.797, 18.306], [0.474, 3.478, 22.109], [3.972, 7.264, 23.502], [5.719, 0.724, 23.868], [2.221, 9.849, 22.393], [6.364, 2.103, 16.334], [0.472, 8.728, 22.1], [2.225, 5.971, 23.872], [5.724, 4.604, 22.397], [0.772, 7.939, 19.133], [4.056, 1.204, 19.631], [6.06, 7.118, 19.49], [5.722, 9.852, 22.399], [9.226, 4.602, 22.4], [7.442, 5.603, 19.729], [3.7, 7.91, 18.953], [9.216, 4.763, 20.337], [2.222, 3.884, 18.398], [5.699, 10.084, 20.294], [2.22, 3.16, 23.929], [5.642, 8.28, 16.59], [3.973, 3.487, 22.112], [0.398, 5.157, 18.218], [2.202, 5.207, 20.138], [4.174, 6.14, 19.791], [4.015, 5.033, 18.183], [9.221, 0.721, 23.867], [3.973, 8.735, 22.113], [0.472, 0.754, 21.915], [5.961, 2.015, 19.285], [9.141, 1.841, 19.511], [7.471, 6.014, 21.919], [0.926, 6.988, 14.453], [9.437, 8.832, 18.519], [9.223, 3.163, 23.926], [5.72, 5.973, 23.871], [2.349, 2.41, 19.975], [7.473, 2.018, 23.496], [0.207, 6.195, 19.884], [7.472, 8.735, 22.112], [2.221, 0.719, 23.865], [3.971, 2.014, 23.497], [0.586, 6.245, 16.508], [2.258, 10.319, 19.98], [9.615, 7.854, 16.682], [0.717, 9.348, 15.093], [7.156, 4.708, 17.953], [8.951, 3.944, 11.13], [1.984, 4.732, 16.312], [5.308, 4.539, 15.679], [4.222, 10.315, 18.166], [2.024, 2.195, 15.432], [8.944, 2.882, 17.213], [0.875, 2.408, 17.939], [5.911, 3.597, 13.5], [5.056, 0.121, 15.535], [7.832, 1.284, 11.263], [7.342, 6.49, 15.598], [8.062, 6.691, 11.895], [3.81, 6.484, 15.353], [10.274, 0.552, 11.946]]}, "structure_after_r2SCAN": {"cell_angstrom": [10.5, 10.5, 29.0], "elements": "O O O O O O Si O O O O Si O Si O O O O O O Si Si O O O Si O O Si Si O O Si O O O Si Si O O O Si O Si O Si O O O O O Si Si Si O O Si Si O Si O Si O Si O O O Si O O O Si O Hf Hf O O Hf O Hf Hf O O Hf O O Hf O O O O O Hf Hf Hf O O O O O O Hf O Hf O O O Hf O Hf O Hf Hf Hf O O Hf O O O O O O Hf O O O O O O O O Hf O O O Hf Hf O O Hf Hf O O Sr O Ba O O O Ba Ba O Sr Ba O Ba O Ba O", "tags": "0111001010010010101010111001010000101100101101000110011100100100110111011222112211222222211111112221222212221112211111212111122211211221212221111111111111111111", "positions_angstrom": [[5.513, 0.102, 5.383], [9.56, 0.556, 9.485], [2.37, 6.013, 12.535], [6.139, 7.037, 10.268], [1.048, 9.253, 6.146], [4.401, 6.578, 8.271], [4.401, 3.569, 9.566], [0.268, 1.223, 5.342], [5.694, 6.465, 13.008], [9.171, 1.807, 7.328], [7.974, 6.078, 5.214], [6.087, 1.234, 11.153], [6.774, 4.021, 6.192], [9.333, 6.546, 7.955], [8.727, 9.092, 10.931], [2.059, 8.61, 8.46], [0.06, 7.322, 11.807], [5.366, 3.629, 8.273], [9.343, 6.725, 9.572], [2.837, 3.448, 8.833], [5.127, 7.696, 9.233], [8.251, 4.642, 5.992], [3.995, 4.822, 10.593], [8.181, 4.101, 13.556], [10.231, 2.868, 14.692], [6.03, 10.327, 8.397], [4.247, 4.987, 6.229], [6.159, 0.093, 9.967], [10.263, 1.562, 8.48], [2.463, 8.409, 9.991], [8.074, 7.434, 7.401], [4.642, 2.486, 5.974], [9.298, 1.867, 5.708], [9.106, 3.44, 5.27], [2.05, 0.461, 13.202], [2.879, 0.58, 5.882], [9.156, 7.521, 11.021], [0.802, 6.408, 12.951], [4.71, 0.629, 7.856], [7.489, 8.835, 5.287], [5.613, 1.125, 12.647], [4.408, 0.924, 6.266], [0.044, 4.983, 13.043], [1.439, 0.406, 11.76], [7.22, 0.104, 7.343], [2.58, 5.516, 10.998], [5.75, 8.758, 8.16], [9.016, 5.047, 7.381], [2.831, 7.26, 6.326], [1.852, 1.676, 10.749], [1.747, 9.513, 10.92], [1.318, 0.357, 6.262], [1.547, 7.996, 7.052], [1.668, 3.03, 9.89], [2.157, 6.814, 10.159], [1.454, 4.342, 10.817], [7.268, 7.373, 5.967], [4.265, 6.544, 6.649], [6.586, 4.633, 11.261], [5.257, 3.793, 6.661], [1.049, 0.831, 7.799], [6.479, 6.183, 11.656], [5.643, 7.14, 6.007], [7.098, 10.354, 5.731], [5.105, 2.399, 10.452], [4.06, 8.532, 10.138], [0.276, 7.023, 7.335], [9.024, 0.198, 10.957], [9.532, 5.35, 15.439], [0.215, 2.949, 9.15], [8.124, 0.929, 5.07], [9.617, 4.261, 14.231], [0.306, 10.556, 17.835], [0.437, 2.337, 23.27], [0.438, 7.592, 23.269], [5.69, 3.49, 23.692], [1.902, 7.977, 16.547], [5.461, 3.795, 17.224], [9.191, 8.742, 23.693], [9.188, 10.177, 22.165], [0.575, 1.482, 19.389], [9.175, 10.209, 20.07], [2.182, 8.74, 23.695], [7.437, 7.594, 23.274], [7.437, 1.088, 21.684], [3.936, 1.088, 21.682], [2.187, 4.926, 22.172], [5.688, 8.742, 23.701], [9.188, 6.3, 23.642], [5.633, 5.066, 20.114], [3.681, 2.782, 17.612], [2.431, 10.538, 16.109], [5.565, 9.119, 18.304], [2.263, 9.519, 17.879], [7.465, 1.03, 19.605], [8.808, 7.373, 19.122], [7.441, 3.814, 21.877], [3.937, 6.339, 21.687], [0.44, 6.331, 21.689], [7.481, 10.108, 18.068], [0.439, 3.805, 21.88], [3.937, 7.59, 23.273], [5.684, 1.05, 23.639], [2.186, 10.175, 22.164], [6.217, 2.435, 16.0], [0.437, 9.055, 21.87], [2.19, 6.298, 23.643], [5.689, 4.931, 22.168], [0.725, 8.239, 18.915], [4.017, 1.498, 19.41], [6.029, 7.406, 19.224], [5.687, 10.178, 22.169], [9.191, 4.928, 22.171], [7.41, 5.9, 19.514], [3.673, 8.207, 18.74], [9.183, 5.074, 20.111], [2.177, 4.181, 18.219], [5.669, 10.398, 20.062], [2.185, 3.487, 23.7], [5.607, 8.566, 16.38], [3.938, 3.813, 21.883], [0.37, 5.429, 18.024], [2.166, 5.514, 19.923], [4.144, 6.44, 19.572], [3.97, 5.311, 17.98], [9.186, 1.047, 23.637], [3.938, 9.062, 21.884], [0.437, 1.081, 21.685], [5.945, 2.31, 19.009], [9.11, 2.146, 19.316], [7.436, 6.34, 21.689], [0.89, 7.227, 14.291], [9.389, 9.128, 18.291], [9.188, 3.49, 23.697], [5.686, 6.3, 23.642], [2.302, 2.711, 19.778], [7.438, 2.344, 23.266], [0.164, 6.498, 19.67], [7.436, 9.062, 21.882], [2.186, 1.045, 23.636], [3.936, 2.34, 23.268], [0.552, 6.518, 16.334], [2.224, 10.624, 19.76], [9.562, 8.137, 16.452], [0.65, 9.621, 14.96], [7.144, 4.973, 17.739], [8.894, 3.977, 11.086], [1.951, 5.028, 16.096], [5.269, 4.882, 15.556], [4.181, 10.607, 17.952], [2.088, 2.462, 15.299], [8.915, 3.138, 17.033], [0.847, 2.692, 17.727], [5.932, 3.625, 13.639], [4.96, 0.297, 15.294], [7.823, 1.291, 11.269], [7.302, 6.734, 15.509], [8.076, 6.7, 11.87], [3.759, 6.781, 15.142], [10.276, 0.474, 11.95]]}, "run_times": ["melt and quench of 2 cells with the learned potential PET-MAD, 64 runs (160 atoms): 3,698 to 8,943 s each on 4 vCPUs (AMD EPYC, Intel Xeon).", "r²SCAN relaxation, 128 runs (160 atoms): 133 to 767 s each on 16 vCPUs (AMD EPYC, Intel Xeon).", "HSE06 single point, 4 runs (160 atoms): 456 to 1,087 s each on 16 vCPUs (AMD EPYC, Intel Xeon)."]}